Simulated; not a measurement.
{"formula": "Co2TaTe2", "space_group": "Pnma", "property": "magnetic ground state among collinear orders", "method": {"name": "r²SCAN+rVV10", "program": "dft", "known_error": "On metals of V to Ni other than oxides and halides in our tests, it told rightly whether a magnet has a net moment or is an antiferromagnet in 82 of 96, made strong magnets' net moments 14% too large on average, and gave moments to 13 of 22 that have no magnetic order. Its competing phases and elements may have used any of our builds. Put on one zero, their energies agreed within 0.13 meV per atom in nine of ten, but about one magnetic run in fifty ended in another state."}, "notes": ["The moments are spins alone, and a site's is that within a sphere whose radius is about 0.4 of its atom's shortest bond.", "A label such as Co1 counts that element's sites, in the structure's order.", "The values with spin–orbit coupling rest on a further run, with no atom moved and the spins started along c. All the others leave it out.", "Plain r²SCAN's moments in the antiferromagnetic metals that we tested were about right where the measured ones are large, but 1 to 2 μB too high where those are about 2 μB or less. Plain r²SCAN also gives moments, small or large, to many metals that have no magnetic order.", "r²SCAN puts the magnetic metals Cr, Fe and Co too low in energy beside many of their compounds, so this crystal's energy above the hull may be too high."], "caution": "Some of these results are doubtful; see the notes after them.", "structure": {"cell": {"a": 18.21, "b": 6.601, "c": 6.58}, "sites": [["Co", "8d", 0.1844, 0.0345, 0.0409], ["Co", "8d", 0.1845, 0.0355, 0.6552], ["Ta", "4c", 0.2342, 0.25, 0.3477], ["Ta", "4c", 0.2775, 0.25, 0.8484], ["Te", "4c", 0.0893, 0.25, 0.8491], ["Te", "4c", 0.3887, 0.25, 0.346], ["Te", "8d", 0.0978, 0.006, 0.3482]], "relaxed_in": "r²SCAN+rVV10", "starting_structure": "a calculated one from the Materials Project"}, "values": {"magnetic_order": "antiferromagnetic", "kind_of_order_is_decided_in_this_method": true, "net_moment_μB_per_formula_unit": 0.0, "site_moments_μB": {"Co1": [1.17, -1.17], "Co2": [1.16, -1.16], "Ta2": [0.08, -0.08], "Te1": [0.06, -0.06]}, "with_spin_orbit": {"sizes_of_spin_moments_μB": {"Co": 1.15}}, "without_it_on_the_same_k_points": {"sizes_of_spin_moments_μB": {"Co": 1.16}}, "list_of_orders": [{"order": "the ground state's order (spins opposed in all of the other Co1–Co2 pairs at 2.52 Å, none of the Co2–Co2 pairs at 2.91 Å and none of the Co1–Co1 pairs at 6.69 Å)", "energy_meV_per_magnetic_atom": -14.0}, {"order": "spins opposed in all of the other Co1–Co2 pairs at 2.52 Å, none of the Co2–Co2 pairs at 2.91 Å and all of the Co1–Co1 pairs at 6.69 Å", "energy_meV_per_magnetic_atom": -13.7}, {"order": "spins opposed in 3/4 of the other Co1–Co2 pairs at 2.52 Å, 1/4 of the Co2–Co2 pairs at 2.91 Å and 3/4 of the Co1–Co1 pairs at 6.69 Å", "energy_meV_per_magnetic_atom": -8.3}, {"order": "parallel spins", "energy_meV_per_magnetic_atom": 0}]}, "ground_state": {"method": "r²SCAN+rVV10", "program": "dft", "energy_above_hull_meV_per_atom": 52}, "notes_on_the_results": {"notes": ["By their coarse meshes of k-points, the list's energies can be several meV off.", "Spins are opposed in half of the Co1–Co2 pairs at 2.54 Å and in none of the Co2–Co2 pairs at 2.83 Å. The spins form (100) layers 2.4 to 6.7 Å apart, two up and two down.", "This is the lowest state found from 88 collinear starts. The list's distances and energies, per Co, are from rougher runs with fewer k-points, on the structure relaxed from parallel spins. With the two compared states relaxed and with the full k-points, this state lies 21 meV per Co below parallel spins. The list leaves out further states, from −4.0 up."]}}